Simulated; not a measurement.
{"formula": "Sr5Au4Ge", "space_group": "P4/mmm", "property": "relaxed structure and formation energy", "method": {"name": "r²SCAN", "program": "dft", "known_error": "On alloys and other crystals with few anions or none in our tests, it missed measured formation enthalpies by 0.05 eV per atom and volumes by 1.5% on average. Its competing phases and elements may have used any of our builds. Put on one zero, their energies agreed within 0.13 meV per atom in nine of ten, but about one magnetic run in fifty ended in another state."}, "notes": ["The values with spin–orbit coupling rest on a further run, with no atom moved. All the others leave it out.", "The hull is built from a list of measured and predicted phases of these elements, in the same method. Most of those were relaxed by a learned potential and then loosely by DFT, which in a few left the potential's cell as it was.", "In our tests the cohesive energies of 22 transition metals missed by 0.4 eV per atom on average, and a compound carries its elements' errors in proportion.", "The states at the Fermi level are averaged over about 0.1 eV.", "A label such as Sr1 counts that element's sites, in the structure's order.", "The formation energy is relative to fcc Sr (ferromagnetic in r²SCAN, unlike the real metal; the moments lower that metal by about 8 meV per Sr atom), fcc Au and diamond Ge.", "Our list of phases has no other structure of this formula, so none was compared."], "values": {"formation_energy_eV_per_atom": -0.719, "energy_above_hull_meV_per_atom": 82, "cohesive_energy_eV_per_atom": 3.37, "band_gap_eV": 0.0, "states_at_fermi_level_per_eV_per_atom": 0.59, "unenhanced_sommerfeld_coefficient_mJ_per_K2_per_mol_of_atoms": 1.39, "density_g_per_cm3": 7.76, "volume_Å3_per_atom": 27.8, "magnetic_order": "none", "formation_energy_with_spin_orbit_eV_per_atom": -0.712, "band_gap_with_spin_orbit_eV": 0.0, "states_at_fermi_level_with_spin_orbit_per_eV_per_atom": 0.58, "dimensions_of_bonding": 3, "is_polar": false, "nearest_neighbours_Å": {"Sr–Au": 3.28, "Sr–Ge": 3.31}, "neighbours": {"Sr1": "8 Au at 3.28 Å and 6 Sr (4 at 3.80 and 2 at 3.82 Å)", "Sr2": "8 Au (4 at 3.28 and 4 at 3.32 Å) and 6 Sr (4 at 3.80, 1 at 3.82 and 1 at 3.88 Å)", "Sr3": "4 Ge at 3.31 Å, 4 Au at 3.35 Å and 6 Sr (4 at 3.80, 1 at 3.85 and 1 at 3.88 Å)", "Au1": "8 Sr (4 at 3.28 and 4 at 3.32 Å)", "Au2": "8 Sr (4 at 3.28 and 4 at 3.35 Å)", "Ge": "8 Sr at 3.31 Å"}, "shortest_distances_of_other_pairs_Å": {"Au–Au": 3.76, "Ge–Ge": 3.8, "Au–Ge": 3.92}, "lowest_mixture_of_other_formulas": [{"formula": "SrAu", "space_group": "P2_1/m", "share_of_atoms": 0.8, "formation_energy_eV_per_atom": -0.822, "structure_is_from": "the Materials Project"}, {"formula": "SrGe", "space_group": "Cmcm", "share_of_atoms": 0.2, "formation_energy_eV_per_atom": -0.721, "structure_is_from": "the Materials Project"}], "energy_above_that_mixture_meV_per_atom": 82}, "structure": {"cell": {"a": 3.799, "c": 19.255}, "sites": [["Sr", "1a", 0, 0, 0], ["Sr", "2g", 0, 0, 0.1986], ["Sr", "2g", 0, 0, 0.3999], ["Au", "2h", 0.5, 0.5, 0.0977], ["Au", "2h", 0.5, 0.5, 0.2962], ["Ge", "1d", 0.5, 0.5, 0.5]], "relaxed_in": "r²SCAN", "before_relaxation": {"source": "a guess, made by putting other elements into a known structure and scaling its cell", "space_group": "P4/mmm", "cell": {"a": 3.82, "c": 18.977}, "sites": [["Sr", "1a", 0, 0, 0], ["Sr", "2g", 0, 0, 0.196], ["Sr", "2g", 0, 0, 0.3917], ["Au", "2h", 0.5, 0.5, 0.0983], ["Au", "2h", 0.5, 0.5, 0.2949], ["Ge", "1d", 0.5, 0.5, 0.5]]}}, "notes_on_the_results": {"notes": ["DFT reaches this structure both by itself and after a learned potential has taken the relaxation's first steps. No distortion of lower symmetry was looked for, except any that an order of spins or orbitals brings, so the crystal may be unstable against one.", "No lower state came from starting with parallel or opposed spins."]}, "run_times": {"relaxation_and_ground_state": ["The learned potential PET-MAD, first guess at the structure, which DFT may not use (10 atoms): 17 s on 4 vCPUs (AMD EPYC).", "r²SCAN single point, 10 runs (10 atoms): from 9 s (128 k-points, light settings) to 19 s (128 k-points, spin-polarised, light settings) on 4 vCPUs (AMD EPYC), summing to 2.6 min.", "r²SCAN single point, 4 runs (20 atoms, spin-polarised, light settings): from 13 s (64 k-points) to 20 s (98 k-points) on 16 vCPUs (AMD EPYC), summing to 64 s.", "r²SCAN relaxation (10 atoms, 144 k-points, 4 steps): 11 s on 16 vCPUs (AMD EPYC).", "r²SCAN relaxation (10 atoms, 50 k-points, 4 steps): 12 s on 4 vCPUs (AMD EPYC).", "r²SCAN single point with band energies (10 atoms, 162 k-points, bands at 111 k-points): 13 s on 16 vCPUs (AMD EPYC).", "r²SCAN single point with density of states (10 atoms, 98 k-points, 784-point k-mesh for the density of states): 11 s on 16 vCPUs (AMD EPYC).", "r²SCAN+SOC single point with density of states (10 atoms, 98 k-points, 784-point k-mesh for the density of states): 34 s on 16 vCPUs (AMD EPYC).", "Together these used 48 vCPU-minutes."]}}